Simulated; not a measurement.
{"material": "HfRu on 3C-SiC(110)", "family": "contacts to silicon carbide", "design": {"semiconductor": "3C-SiC", "face": "(110)", "contact": "HfRu"}, "name": "HfRu on 3C-SiC(110)", "semiconductor": "3C-SiC", "semiconductor_face": "(110)", "contact": "HfRu", "contact_structure": "relaxed from COD 1538250", "contact_space_group": "Pm-3m", "spin": "none, so any magnetic order is left out", "terminating_element": null, "segregated_element": null, "method": "Periodic cells of alternating semiconductor and contact, each with two interfaces and its own orientation of the contact, which takes the strain. The learned potential PET-MAD chose each cell's endings and arrangement. Our DFT code then relaxed all but the semiconductor's middle in r²SCAN (PAW, 480 eV). A barrier joins r²SCAN's Fermi level to the bulk's HSE06 band edges through the electrostatic potential in that middle, with spin–orbit coupling in the valence edge. It and the interface energy are means of the cell's two interfaces. The interface energy is against the bulk semiconductor and the strained contact, whose strain energy is the learned potential's, at the chemical potentials given, which are in the middle of any range that is left free, and against the pure element for any added atoms. That with no reservoir has each cell at the potentials that favour it least, of those that the two crystals allow. A relaxation has settled once its forces are under 0.12 eV/Å and the next step promises under 0.03 eV, or once they are under 0.35 eV/Å and two steps have gained under 0.03 eV.", "check_against_measurements": {"summary": "This method failed its comparison with measurements on such contacts. Against 8 published barriers of cleanly laid or reacted contacts on bare 6H-SiC, it was 0.39 eV off (root mean square), and 0.18 eV too high on average. Seven more, on oxygen-covered 3C-SiC, were 0.71 eV too low. Over all 15, the difference between two contacts was 0.51 eV off, which is worse than the 0.41 eV of predicting none, and had the right sign in only 12 of 23 pairs that differ by 0.2 eV or more. Most compounds, and interface energies, are unchecked. The calculated gaps are 0.11 to 0.14 eV under the measured ones in Hara's thesis (Kyoto University). So these values are this method's, and aren't known to be a real contact's.", "properties": {}}, "notes": ["with one cell, the barrier is that of the arrangement found, and another search could give a different one", "every interface is clean and at 0 K; the search lets the outer 3 to 4 Å of each crystal mix, which for a reactive metal can take up most or all of the contact, as that may be only 11 Å thick", "the search is short and can miss the lowest arrangement, and the barriers have no image lowering or band bending", "the k-mesh is shifted to leave out the zone's centre, so states at a band's very edge aren't sampled; a negative barrier means that the Fermi level lies in the band, and its size is rough", "VASP supplied the band edges' small steps from the k-mesh to the true extrema, and the spin–orbit shift"], "caution": "Some of these results are doubtful; see the notes after them.", "electron_barrier_eV": -0.08, "hole_barrier_eV": 2.3, "hse06_band_gap_eV": 2.22, "interface_energy_J_per_m2": 1.52, "interface_energy_with_no_reservoir_J_per_m2": 1.52, "values_are": "means over the cells", "cells_without_a_result": 0, "barrier_standard_error_eV": 0.27, "barrier_standard_error_is": "from the 0.27 eV by which such a contact's cells usually scatter", "chemical_potentials_against_the_elements_eV": {"Si": -0.36, "C": -0.36, "Hf": -0.86, "Ru": -0.86}, "cells": [{"contact_face": "(110)", "contact_strains_percent": [-4.7, -4.7], "area_angstrom2": 26.8, "formula": "C24Hf12Ru12Si24", "electron_barrier_eV": -0.08, "hole_barrier_eV": 2.3, "interface_energy_J_per_m2": 1.52, "k_mesh": [6, 6, 1], "largest_force_eV_per_angstrom": 0.087, "relaxation_settled": true, "thickest_mixed_layer_angstrom": 0.0, "contact_atoms": 24, "contact_atoms_over_3.6_angstrom_from_the_semiconductors": 16, "structure_from_the_learned_potential": {"lattice_angstrom": [[3.079, 4.354, 0.0], [-3.079, 4.354, 0.0], [-1.544, 0.01, 32.568]], "species": ["Hf", "Hf", "Ru", "Ru", "Ru", "Ru", "Hf", "Hf", "C", "C", "Si", "Si", "C", "C", "Si", "Si", "Si", "C", "Si", "C", "Si", "C", "Si", "C", "Si", "C", "Si", "C", "Si", "C", "Si", "C", "Si", "C", "Si", "C", "Si", "C", "Si", "C", "Si", "C", "Si", "C", "Si", "C", "Si", "C", "Si", "Si", "C", "C", "Si", "Si", "C", "C", "Hf", "Hf", "Ru", "Ru", "Ru", "Ru", "Hf", "Hf", "Hf", "Hf", "Ru", "Ru", "Hf", "Hf", "Ru", "Ru"], "cartesian_positions_angstrom": [[1.538, 6.491, -12.74], [-1.54, 6.491, -12.74], [-0.001, 8.668, -12.663], [-0.001, 4.314, -12.663], [-0.006, 2.078, -10.427], [-0.006, 6.432, -10.427], [1.536, 4.294, -10.231], [-1.542, 4.294, -10.231], [0.001, 3.289, -8.49], [0.001, 7.643, -8.49], [1.541, 2.165, -8.417], [-1.538, 2.165, -8.417], [-1.538, 5.42, -6.92], [1.54, 5.421, -6.919], [0.001, 4.346, -6.939], [0.001, -0.007, -6.939], [-1.539, 6.531, -5.372], [-0.0, 7.617, -5.404], [-1.539, 2.178, -5.372], [0.001, 3.263, -5.404], [-3.079, 4.354, -3.848], [-1.539, 5.442, -3.848], [0.0, 4.354, -3.848], [1.539, 5.442, -3.848], [-1.539, 6.531, -2.309], [0.0, 7.619, -2.309], [-1.539, 2.177, -2.309], [0.0, 3.265, -2.309], [-3.079, 4.354, -0.77], [-1.539, 5.442, -0.77], [0.0, 4.354, -0.77], [1.539, 5.442, -0.77], [-1.539, 6.531, 0.77], [0.0, 7.619, 0.77], [-1.539, 2.177, 0.77], [0.0, 3.265, 0.77], [-3.079, 4.354, 2.309], [-1.539, 5.442, 2.309], [0.0, 4.354, 2.309], [1.539, 5.442, 2.309], [-1.539, 6.531, 3.848], [0.0, 7.619, 3.848], [-1.539, 2.177, 3.848], [0.0, 3.265, 3.848], [-3.079, 4.353, 5.373], [-1.54, 5.439, 5.402], [-0.001, 4.354, 5.373], [1.539, 5.439, 5.403], [1.538, 2.167, 6.94], [-1.54, 2.167, 6.94], [-0.001, 3.242, 6.918], [-0.001, 7.595, 6.919], [-0.001, 4.339, 8.417], [-0.001, -0.015, 8.417], [-1.539, 5.462, 8.489], [1.54, 5.462, 8.489], [-0.007, 2.115, 10.231], [-0.007, 6.469, 10.231], [-1.546, 4.252, 10.426], [1.532, 4.252, 10.426], [-1.544, 6.493, 12.663], [1.535, 6.493, 12.663], [-0.004, 4.315, 12.74], [-0.004, 8.669, 12.74], [-0.006, 2.158, 15.093], [-0.006, 6.512, 15.093], [1.533, 4.338, 15.095], [-1.545, 4.338, 15.095], [-0.006, -0.016, 17.475], [-0.006, 4.338, 17.475], [1.533, 2.163, 17.472], [-1.545, 2.163, 17.472]]}, "structure_relaxed_in_r2scan": {"lattice_angstrom": [[3.079, 4.354, 0.0], [-3.079, 4.354, 0.0], [-1.543, -0.012, 32.529]], "species": ["Hf", "Hf", "Ru", "Ru", "Ru", "Ru", "Hf", "Hf", "C", "C", "Si", "Si", "C", "C", "Si", "Si", "Si", "C", "Si", "C", "Si", "C", "Si", "C", "Si", "C", "Si", "C", "Si", "C", "Si", "C", "Si", "C", "Si", "C", "Si", "C", "Si", "C", "Si", "C", "Si", "C", "Si", "C", "Si", "C", "Si", "Si", "C", "C", "Si", "Si", "C", "C", "Hf", "Hf", "Ru", "Ru", "Ru", "Ru", "Hf", "Hf", "Hf", "Hf", "Ru", "Ru", "Hf", "Hf", "Ru", "Ru"], "cartesian_positions_angstrom": [[1.539, 6.53, -12.725], [-1.54, 6.53, -12.725], [-0.001, 8.704, -12.671], [-0.001, 4.35, -12.671], [-0.0, 2.099, -10.409], [-0.0, 6.452, -10.409], [1.539, 4.322, -10.237], [-1.54, 4.322, -10.237], [0.0, 3.294, -8.478], [0.0, 7.648, -8.478], [1.54, 2.169, -8.418], [-1.539, 2.169, -8.418], [-1.539, 5.418, -6.908], [1.539, 5.419, -6.908], [0.0, 4.346, -6.953], [-0.0, -0.007, -6.953], [-1.539, 6.533, -5.384], [0.0, 7.619, -5.394], [-1.539, 2.179, -5.383], [0.0, 3.265, -5.394], [-3.079, 4.354, -3.848], [-1.539, 5.442, -3.848], [0.0, 4.354, -3.848], [1.539, 5.442, -3.848], [-1.539, 6.531, -2.309], [0.0, 7.619, -2.309], [-1.539, 2.177, -2.309], [0.0, 3.265, -2.309], [-3.079, 4.354, -0.77], [-1.539, 5.442, -0.77], [0.0, 4.354, -0.77], [1.539, 5.442, -0.77], [-1.539, 6.531, 0.77], [0.0, 7.619, 0.77], [-1.539, 2.177, 0.77], [0.0, 3.265, 0.77], [-3.079, 4.354, 2.309], [-1.539, 5.442, 2.309], [0.0, 4.354, 2.309], [1.539, 5.442, 2.309], [-1.539, 6.531, 3.848], [0.0, 7.619, 3.848], [-1.539, 2.177, 3.848], [0.0, 3.265, 3.848], [-3.079, 4.356, 5.384], [-1.539, 5.441, 5.395], [0.0, 4.356, 5.384], [1.539, 5.441, 5.395], [1.538, 2.168, 6.954], [-1.54, 2.168, 6.954], [-0.001, 3.241, 6.909], [-0.001, 7.594, 6.909], [-0.002, 4.344, 8.419], [-0.002, -0.01, 8.419], [-1.541, 5.47, 8.479], [1.538, 5.469, 8.479], [-0.003, 2.143, 10.24], [-0.003, 6.497, 10.24], [-1.543, 4.274, 10.411], [1.536, 4.274, 10.411], [-1.543, 6.523, 12.675], [1.535, 6.523, 12.675], [-0.004, 4.348, 12.729], [-0.004, 8.702, 12.729], [-0.004, 2.178, 15.076], [-0.004, 6.531, 15.076], [1.535, 4.355, 15.081], [-1.544, 4.355, 15.081], [-0.005, -0.002, 17.459], [-0.005, 4.352, 17.459], [1.534, 2.176, 17.454], [-1.544, 2.176, 17.454]]}}], "notes_on_the_results": {"notes": ["at electron barriers under 0.02 eV the Fermi level is inside r²SCAN's own conduction band, whose electrons may hold the barrier up"]}, "run_times": ["structure search with the learned potential PET-MAD, 3 runs (72 to 196 atoms): 454 to 1,069 s each on 16 vCPUs (AMD EPYC).", "r²SCAN relaxation in our DFT code (72 atoms): 87 s on 16 vCPUs (Intel Xeon).", "r²SCAN single point in our DFT code (72 atoms): 198 s on 16 vCPUs (Intel Xeon)."]}